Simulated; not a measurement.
{"material": "amorphous Al₆₂Hf₃₈ oxide", "family": "amorphous high-κ oxides", "design": {"base": "Al", "second": "Hf", "second_percent": 38, "third": null, "third_percent": 0, "fourth": null, "fourth_percent": 0, "nitrogen": 0}, "nominal_atomic_percent": {"Al": 23.05, "Hf": 14.13, "O": 62.83}, "method": "One cell of this glass, which learned potentials quenched from the melt and DFT then relaxed. One cell's values scatter about the glass's. Springs kept the hot anions from pairing. So fast a quench leaves more disorder than a real glass has, and the composition may really crystallise or unmix. VASP then calculated the cells in r²SCAN+rVV10 at one k-point, without spin. A cell counts as relaxed if no force is over 0.15 eV/Å. A learned potential proposes how the ions follow a strain or a field, and directions in which it slides are pinned. That can leave one cell's modulus a fifth too high. The moduli are Voigt's averages, an upper bound. Neighbours are counted within 1.32 times the cation's usual distance to its three nearest anions, and their means are over the cations. The mean bond length averages each kind of bond's median. The formation energy is from the elements' crystals and molecules, whose runs had their own cutoff and k-meshes, with no correction. The electrons' responses are plain r²SCAN's. The spectrum is of independent electrons on a finer mesh, with the empty bands raised by HSE06's shift. Tauc's line is fitted where α is 30,000 to 200,000 per cm, and no gap is given where it ends well below the cells' lowest transitions. The index is at 633 nm, from ε∞ in a finite field, with that spectrum's dispersion.", "check_against_measurements": {"summary": "Against measurements on dense films and bulk glasses of oxides and oxynitrides, this method's mean error, and its root-mean-square error in a change, were: density 1% low and 5% (45 cases); Young's modulus 18% low and 21% (29 cases); index 1% high and 3% (34 cases); dielectric constant κ 3% low and 37% (76 cases); Tauc gap 13% low and 23% (31 cases, and 1 with no value). Over amorphous materials of all sorts, they were 1% high and 2% for 50 bond lengths, and 1% high and 13% for 53 coordination numbers. No formation energy or thermal conductivity was compared.", "properties": {"density": {"bar": "met", "least_change_taken_as_resolved": "12%"}, "Young's modulus": {"bar": "missed, with an error in a change of 21% (23% among films), against a bar of 11% and 64% for predicting no change", "least_change_taken_as_resolved": "26%"}, "refractive index": {"bar": "missed, with an error in a change of 4.1% among films, against a bar of 3.5% and 19% for predicting no change", "least_change_taken_as_resolved": "7%"}, "dielectric constant κ": {"bar": "missed, with an error in a change of 37% (45% among films), against a bar of 15% and 90% for predicting no change", "least_change_taken_as_resolved": "57%"}, "Tauc gap": {"bar": "missed, with an error in a change of 23%, against a bar of 9% and 39% for predicting no change", "least_change_taken_as_resolved": "26%"}, "mean bond length": {"bar": "missed, with an error in a change of 2.7% among films, against a bar of 2% and 22% for predicting no change", "least_change_taken_as_resolved": "4%"}, "mean coordination number": {"bar": "missed, with an error in a change of 13% (15% among films), against a bar of 10% and 69% for predicting no change", "least_change_taken_as_resolved": "17%"}}}, "atoms_in_the_cell": {"Al": 24, "Hf": 14, "O": 64}, "density_g_per_cm3": 5.906, "youngs_modulus_gpa": 154.445, "mean_coordination": 5.263, "mean_bond_length_angstrom": 1.941, "formation_energy_ev_per_atom": -3.413, "static_dielectric_constant": 11.869, "refractive_index": 1.845, "tauc_gap_ev": 5.884, "bulk_modulus_gpa": 130.83, "shear_modulus_gpa": 59.254, "electronic_dielectric_constant": 3.332, "hse06_gap_between_levels_at_gamma_ev": 5.794, "failures": [], "structure_from_the_learned_potential": {"cubic_cell_side_angstrom": 10.554, "positions_angstrom": {"Al": [[10.286, 3.466, 2.023], [5.147, 9.276, 3.045], [7.173, 10.352, 5.244], [0.773, 7.097, 9.36], [4.533, 6.655, 1.438], [10.268, 5.391, 3.979], [7.55, 4.888, 2.942], [1.977, 9.923, 6.7], [9.17, 8.93, 0.049], [7.992, 6.212, 5.889], [4.317, 0.219, 5.094], [2.737, 1.901, 2.288], [6.557, 4.929, 8.318], [2.939, 2.4, 5.536], [3.344, 1.666, 9.332], [0.612, 6.594, 1.381], [5.834, 2.178, 8.489], [4.029, 7.316, 4.632], [4.965, 10.175, 7.877], [5.519, 0.265, 0.136], [7.335, 7.981, 8.618], [8.013, 0.441, 8.088], [7.341, 6.513, 0.265], [0.196, 0.604, 9.07]], "Hf": [[2.868, 9.18, 0.516], [3.969, 5.034, 6.836], [0.962, 8.401, 3.886], [1.096, 3.751, 9.964], [0.752, 5.255, 6.853], [0.142, 0.361, 1.838], [2.649, 4.824, 3.53], [6.188, 2.011, 2.871], [8.137, 2.488, 0.233], [4.837, 3.917, 0.491], [3.84, 7.552, 8.437], [8.314, 7.974, 3.133], [9.749, 8.693, 6.759], [6.485, 2.997, 5.779]], "O": [[4.149, 5.062, 4.798], [1.648, 8.074, 1.791], [1.217, 2.539, 1.486], [10.512, 7.019, 7.822], [6.519, 3.812, 3.929], [2.644, 0.665, 5.695], [5.802, 5.744, 0.641], [3.906, 9.104, 4.421], [5.662, 10.292, 6.179], [8.026, 6.271, 1.835], [7.549, 6.32, 4.195], [8.726, 9.271, 8.743], [2.485, 3.649, 6.666], [9.344, 1.852, 1.893], [3.961, 7.52, 0.049], [1.169, 8.593, 5.874], [2.407, 6.859, 4.027], [4.959, 7.409, 2.967], [8.426, 10.296, 6.479], [9.729, 3.788, 0.33], [6.954, 3.596, 1.56], [3.431, 9.335, 7.43], [4.957, 5.767, 8.548], [3.158, 3.522, 9.9], [0.823, 4.986, 2.329], [10.249, 6.967, 3.029], [2.017, 8.329, 9.367], [7.246, 4.835, 6.637], [0.201, 4.05, 8.257], [6.819, 3.525, 9.471], [9.446, 8.547, 4.705], [7.905, 7.643, 6.888], [0.703, 10.317, 3.586], [7.213, 1.901, 7.31], [4.894, 9.59, 1.31], [1.295, 5.733, 10.406], [2.336, 0.318, 1.62], [3.622, 5.162, 1.742], [4.307, 1.359, 7.858], [9.695, 5.852, 5.64], [3.845, 10.47, 9.8], [9.198, 9.371, 1.845], [2.404, 6.072, 7.744], [9.188, 4.192, 3.267], [6.424, 0.347, 9.033], [4.997, 2.011, 10.179], [1.087, 4.737, 4.874], [0.471, 10.284, 7.582], [4.921, 0.504, 3.419], [10.117, 7.418, 0.102], [7.468, 8.247, 0.014], [2.46, 2.73, 3.841], [4.349, 2.642, 2.004], [7.548, 6.2, 9.098], [4.696, 2.177, 5.286], [4.363, 7.026, 6.344], [0.098, 10.122, 10.493], [5.649, 8.547, 8.432], [6.855, 1.033, 1.15], [6.856, 9.247, 3.818], [1.542, 1.693, 9.29], [7.243, 1.427, 4.537], [9.105, 1.364, 9.226], [5.337, 3.633, 7.449]]}}, "structure_relaxed_by_dft": {"cubic_cell_side_angstrom": 10.545, "positions_angstrom": {"Al": [[10.269, 3.457, 2.028], [5.143, 9.265, 3.048], [7.165, 10.345, 5.24], [0.779, 7.081, 9.346], [4.538, 6.65, 1.429], [10.26, 5.387, 3.98], [7.538, 4.888, 2.94], [1.973, 9.914, 6.694], [9.174, 8.92, 0.05], [7.974, 6.21, 5.882], [4.308, 0.219, 5.09], [2.737, 1.895, 2.295], [6.544, 4.926, 8.311], [2.924, 2.399, 5.534], [3.338, 1.669, 9.329], [0.615, 6.586, 1.383], [5.825, 2.175, 8.478], [4.033, 7.293, 4.632], [4.956, 10.169, 7.875], [5.519, 0.254, 0.135], [7.333, 7.981, 8.606], [8.01, 0.449, 8.074], [7.345, 6.507, 0.261], [0.195, 0.601, 9.063]], "Hf": [[2.858, 9.175, 0.508], [3.96, 5.034, 6.834], [0.963, 8.397, 3.883], [1.09, 3.744, 9.963], [0.746, 5.244, 6.844], [0.145, 0.37, 1.84], [2.653, 4.827, 3.521], [6.187, 2.011, 2.867], [8.13, 2.49, 0.229], [4.843, 3.914, 0.482], [3.836, 7.548, 8.431], [8.31, 7.965, 3.122], [9.747, 8.682, 6.75], [6.472, 2.997, 5.773]], "O": [[4.151, 5.068, 4.793], [1.647, 8.071, 1.794], [1.207, 2.523, 1.493], [10.5, 7.01, 7.813], [6.507, 3.807, 3.918], [2.636, 0.664, 5.689], [5.809, 5.738, 0.635], [3.9, 9.089, 4.423], [5.655, 10.29, 6.175], [8.033, 6.26, 1.826], [7.538, 6.315, 4.188], [8.728, 9.263, 8.734], [2.476, 3.65, 6.665], [9.318, 1.852, 1.892], [3.966, 7.52, 0.046], [1.176, 8.578, 5.874], [2.406, 6.848, 4.02], [4.952, 7.401, 2.962], [8.419, 10.289, 6.471], [9.716, 3.787, 0.335], [6.949, 3.595, 1.555], [3.427, 9.331, 7.423], [4.946, 5.76, 8.549], [3.152, 3.518, 9.894], [0.825, 4.975, 2.319], [10.243, 6.954, 3.027], [2.01, 8.327, 9.357], [7.222, 4.834, 6.628], [0.203, 4.037, 8.253], [6.804, 3.527, 9.469], [9.446, 8.528, 4.7], [7.896, 7.643, 6.879], [0.698, 10.318, 3.59], [7.214, 1.91, 7.308], [4.887, 9.581, 1.314], [1.308, 5.726, 10.395], [2.334, 0.317, 1.618], [3.626, 5.158, 1.732], [4.298, 1.362, 7.849], [9.675, 5.844, 5.637], [3.851, 10.456, 9.782], [9.202, 9.356, 1.845], [2.394, 6.076, 7.735], [9.179, 4.189, 3.265], [6.423, 0.35, 9.02], [4.994, 2.008, 10.172], [1.089, 4.738, 4.868], [0.468, 10.278, 7.573], [4.926, 0.498, 3.42], [10.117, 7.408, 0.099], [7.469, 8.243, 0.012], [2.456, 2.736, 3.839], [4.346, 2.636, 2.003], [7.538, 6.197, 9.084], [4.681, 2.176, 5.275], [4.365, 7.018, 6.349], [0.108, 10.112, 10.488], [5.647, 8.545, 8.424], [6.854, 1.03, 1.141], [6.856, 9.237, 3.822], [1.537, 1.693, 9.298], [7.235, 1.429, 4.539], [9.1, 1.36, 9.224], [5.323, 3.626, 7.446]]}}, "run_times": ["melt and quench on the learned potential PET-MAD-S 1.6 (with VASP's single points, to correct its pressure), 2 runs (97 atoms): 5,755 to 5,774 s each on 4 vCPUs (Intel Xeon).", "r²SCAN+rVV10 relaxation in VASP, 6 runs (97 to 102 atoms): 198 to 741 s each on 16 vCPUs (AMD EPYC, Intel Xeon).", "r²SCAN response to a field in VASP, 4 runs (97 to 102 atoms): 584 to 1,551 s each on 16 vCPUs (AMD EPYC, Intel Xeon).", "r²SCAN+rVV10 force constants in VASP, 4 runs (97 to 102 atoms): 416 to 525 s each on 16 vCPUs (AMD EPYC, Intel Xeon).", "r²SCAN+rVV10 elastic constants in VASP, 6 runs (97 to 102 atoms): 603 to 1,373 s each on 16 vCPUs (AMD EPYC, Intel Xeon).", "HSE06 levels in VASP, 4 runs (97 to 102 atoms): 119 to 205 s each on 16 vCPUs (AMD EPYC).", "r²SCAN optical spectrum in VASP, 4 runs (97 to 102 atoms): 352 to 506 s each on 16 vCPUs (AMD EPYC, Intel Xeon).", "melt and quench on the learned potential PET-MAD-S 1.6, 4 runs (97 to 102 atoms): 4,999 to 9,044 s each on 4 vCPUs (AMD EPYC)."]}